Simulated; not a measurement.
{"formula": "MnNpF6", "space_group": "Fm-3m", "property": "refractive index and optical absorption", "method": {"name": "r²SCAN+U by independent particles, moved to HSE06's gap, without excitons, local fields, phonons or spin–orbit coupling", "program": "dft", "known_error": "We have no test on magnets, and in our tests on 54 other crystals with direct gaps over 1.2 eV, it missed the refractive index measured below the gap by 3% on average."}, "notes": ["Spin–orbit coupling, which is left out, splits a partly filled f shell, and may change the gap and this spectrum markedly.", "The onsets share the error of HSE06's gap. We have no test on such magnets, and in our tests on four magnetic dioxides of actinides HSE06 missed the measured gap by 0.3 eV on average.", "The remaining notes are on the crystal's structure and ground state.", "A partly filled 5f shell has several states in r²SCAN, and a calculation can end in one that is up to 0.1 eV per atom above the lowest, with another gap and another ranking of the magnetic orders.", "The ground state's moments on neptunium are the spins alone, without the orbital moments that spin–orbit coupling brings. The real moments on neptunium, and their order, may be quite different, or they may vanish.", "r²SCAN puts the filled 5f levels of neptunium too high and the empty ones too low, so the real gap may be much wider than r²SCAN's, as it was by 1.5 to 2 eV in our tests of three dioxides.", "With spin–orbit coupling a gap in r²SCAN+U is usually too narrow, so it needn't be nearer the real one than the gap without.", "r²SCAN+U can choose the wrong magnetic order, or give one to a crystal that really has none."], "caution": "Some of these results are doubtful; see the notes after them.", "values": {"refractive_index_at_long_wavelengths": 1.47, "electronic_permittivity": 2.17, "refractive_index_at_589_nm": 1.49, "abbe_number": 28, "onset_of_direct_absorption_at_1_per_μm_eV": 4.11, "onset_above_band_gap_eV": 0.47, "onset_of_direct_absorption_at_10_per_μm_eV": 4.2, "direct_absorption_at_589_nm_per_μm": 0, "efficiency_of_an_ideal_solar_cell_0.5_μm_thick_by_direct_absorption_percent": 0.0}, "structure": {"cell": {"a": 8.552}, "sites": [["Mn", "4a", 0, 0, 0], ["Np", "4b", 0.5, 0.5, 0.5], ["F", "24e", 0.2459, 0, 0]], "relaxed_in": "r²SCAN+U (U = 1.7 eV on Mn)", "starting_structure": "a calculated one from the Alexandria database"}, "ground_state": {"method": "r²SCAN+U", "program": "dft", "energy_above_hull_meV_per_atom": 31, "magnetic_order": "antiferromagnetic", "kind_of_order_is_decided_in_this_method": false}, "notes_on_the_results": {"notes": ["Every transition is moved up by 1.57 eV, which makes the least direct gap 3.65 eV, as in HSE06. That is also its band gap, to within 0.02 eV.", "The transition across r²SCAN+U's least direct gap is forbidden or nearly so: its Kane energy 2|p|²/m is under 0.01 eV. No transition at that point up to 3.0 eV higher has a mean Kane energy of 1 eV.", "Direct absorption that is under 1 per μm, but can still matter in a thick piece, begins at the least direct gap of 3.65 eV.", "Some polarisation reaches 1 per μm at 4.09 eV, but from 4.40 to 5.02 eV none does, and only at 5.12 eV do they all. In between, the strongest absorption falls back to 0.00 per μm, at 4.62 eV.", "Up to 11 eV, the mean ε₂, smoothed by 0.1 eV, has 6 peaks, of which the lowest in energy and the most prominent are 1.8 at 4.3 eV, 1.6 at 5.3 eV, 2.0 at 8.1 eV and 1.3 at 9.3 eV.", "The mean indices, the absorption, its onsets and the efficiency are from n and k averaged over the three principal polarisations, whose permittivities are the eigenvalues of the complex tensor. The electronic permittivity is the mean of those eigenvalues in the static limit, and so needn't be the mean index squared.", "At photon energies where a polarisation has a negative ε₁ and an ε₂ under 0.05, it reflects light and hardly absorbs it, so its k counts as zero in the absorption, the onsets and the efficiency.", "A first run for the transitions at the least direct gap, which isn't listed, settled in another electronic state. It was repeated from the ground state's saved density, and its time includes finding that density again. That density is from an SCF without the optical output, with a smearing of 0.05 eV, starting moments of up to 4.25 μB (the ground state's reach 4.25) and the setting mixing: {negative_modes: turned}. The listed iterations are the optical run's alone. In a magnet one shift for all transitions is crude, and those within an ion's own shell, which colour many such crystals, are missing. Its magnetic order, with its orbitals, has less symmetry than the given structure, and so adds to any difference between polarisations. Domains, or warmth, would average that part out. With Np, spin–orbit coupling could lower the edge by anything from almost nothing to about 1.2 eV, and no value from this spectrum is corrected for that. If p, d or f levels of Np form a band edge, spin–orbit coupling mixes them, which can brighten a weak or forbidden transition, though not one that parity forbids, and can shrink the spread between polarisations. r²SCAN+U misplaces the f levels of Np, so the transitions from or to them are unreliable.", "The order of its spins splits polarisations that the given structure makes alike, so the spread of the onsets is unsure, and the birefringence may owe something to that order.", "The remaining notes are on the crystal's structure and ground state.", "Another structure of this formula, one from Alexandria in space group Fm-3m, which starts out like the crystal and relaxes to a lower minimum, lies 5 meV per atom below the crystal."]}, "run_times": {"this_property": ["HSE06 single point, 2 runs (16 atoms, 32 k-points, spin-polarised): 1.8 to 4.3 min each on 16 vCPUs (Intel Xeon).", "PBEsol+U single point, 6 runs (16 atoms, 8 k-points, spin-polarised): 20 s to 2.2 min each on 4 vCPUs (Intel Xeon), summing to 8.5 min.", "PBEsol+U search for the lowest filling of the orbitals (16 atoms, 8 k-points, spin-polarised, light settings): 73 s on 4 vCPUs (Intel Xeon).", "r²SCAN+U single point with independent-particle optics, 2 runs (16 atoms, 256 k-points, spin-polarised): 2.8 min (1 k-point for the optics, 60 empty bands) and 9.8 min (95 empty bands, k·p interpolation between the k-points) on 16 vCPUs (Intel Xeon).", "Together these used 5.6 vCPU-hours."]}}